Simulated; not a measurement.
{"formula": "Hg7InS6Cl5", "space_group": "P-1", "property": "the gap in a hybrid that is tuned to an exact condition in this crystal", "method": {"name": "an optimally tuned hybrid, starting from the crystal as relaxed in r²SCAN+rVV10", "program": "Our DFT code; Quantum ESPRESSO 7.5 and the patched development version 8.0dev_s227 for the tuning; Wannier90 4.0.3", "run_in": "an optimally tuned hybrid with spin–orbit coupling", "in_general": "It is a PBE-based variant of Wing et al.'s hybrid (arXiv:2012.03278). Exact exchange has a share 1/ε∞ at long range. At short range it is tuned until removing an electron from a valence Wannier function costs its level's depth. Elements beyond Ni bring spin–orbit coupling. On 16 simple solids' measured cells, ours missed measured gaps by 0.13 eV on average, 0.4 at worst, allowing for omitted zero-point motion. Quantum ESPRESSO gives the energies, Wannier90 the function, pydefect the images' term and our DFT code the bands. Our own scripts find the share and the function's level and spread, and take spin–orbit coupling and off-mesh edges from a simpler hybrid.", "caveats": ["With r²SCAN's permittivity in place of a hybrid's, this version's gaps lay 0.1 eV under the published method's on average in 16 solids, and 0.3 eV under at most."]}, "notes": ["The crystal as relaxed in r²SCAN+rVV10 was calculated, with no atom moved, in a hybrid based on PBE whose share of exact exchange changes smoothly with the distance between electrons, from one value to another, and is half-way at 1.3 Å. That distance, set by a range parameter of 0.2 per bohr, is held fixed. Quantum ESPRESSO and Wannier90 tuned the share, and our DFT code gave the bands.", "None of the solids behind this hybrid's stated error has an element beyond Ba, so its error here may be larger."], "values": {"band_gap_by_the_optimally_tuned_hybrid_in_eV": 2.91, "excess_of_the_least_direct_gap_over_the_band_gap_by_the_optimally_tuned_hybrid_in_eV": 0.04, "tuned_share_of_exact_exchange_at_short_range_in_%": 24.3, "spread_of_the_Wannier_function_that_it's_tuned_on_in_Å²": 3.34}, "structure": {"cell": {"a": 7.41, "b": 10.382, "c": 13.747, "alpha": 108.74, "beta": 104.99, "gamma": 93.9}, "sites": [["Hg", "1a", 0, 0, 0], ["Hg", "1h", 0.5, 0.5, 0.5], ["Hg", "2i", 0.0277, 0.3893, 0.663], ["Hg", "2i", 0.2147, 0.368, 0.9444], ["Hg", "2i", 0.2887, 0.1239, 0.5617], ["Hg", "2i", 0.3125, 0.7139, 0.9404], ["Hg", "2i", 0.3703, 0.9571, 0.23], ["Hg", "2i", 0.3762, 0.4589, 0.2306], ["In", "2i", 0.1185, 0.8624, 0.6763], ["S", "2i", 0.0432, 0.4995, 0.8512], ["S", "2i", 0.1292, 0.2899, 0.5064], ["S", "2i", 0.1307, 0.8324, 0.0657], ["S", "2i", 0.3609, 0.6249, 0.3924], ["S", "2i", 0.3672, 0.2696, 0.0732], ["S", "2i", 0.396, 0.9311, 0.6015], ["Cl", "2i", 0.0261, 0.9215, 0.3282], ["Cl", "2i", 0.1372, 0.2059, 0.2489], ["Cl", "2i", 0.2611, 0.6454, 0.6687], ["Cl", "2i", 0.3226, 0.9748, 0.8674], ["Cl", "2i", 0.4829, 0.3191, 0.8301]], "relaxed_in": "r²SCAN+rVV10", "starting_structure": "a measured one from the Crystallography Open Database"}, "notes_on_the_results": {"notes": ["At long range the share is 18.7%, the inverse of the electronic permittivity, which by perturbation theory in r²SCAN is 5.36, the mean of the principal values 4.79, 5.45 and 5.82.", "The share at short range was tuned on a Wannier function of the topmost isolated valence bands (32 per formula unit). Of the functions nearest to S, which make up 82% of the levels near the valence top, it had the highest mean level in a first trial. Its centre is at S, and its spread is 3.34 Å².", "In exact theory, taking an electron out of the highest filled level costs just that level's depth. A solid's bands are too spread out to show whether a hybrid obeys this, so it is asked of the function. In a cell of 76 atoms, with 0.31 eV added for the hole's periodic images, taking the electron out cost 0.02 eV more than the depth at a share of 23%, and 0.05 eV less than the depth at a share of 27%. A straight line through those gives the tuned share, 24.3%. An error of a tenth in the images' term would move that by 1.9 points.", "Band gap in the tuned hybrid, with spin–orbit coupling: 2.91 eV, indirect, from the zone-boundary point k = (0, 0.5, −0.5) to Γ. The least direct gap is 2.95 eV, at Γ. Without the coupling the band gap is 2.90 eV. Here k is in the reciprocal axes of the conventional cell."]}, "run_times": {"this_calculation": ["Our DFT code, r²SCAN DFPT permittivity and Born charges with their ground state (38 atoms, 16 k-points, further k-points of its own for the field's response): 10 min on 16 vCPUs (Intel Xeon).", "pydefect, image-charge correction: 3 s on 4 vCPUs (AMD EPYC).", "Our DFT code, PBE-based global hybrid single point with band energies (38 atoms, 6 k-points, bands at 6 k-points): 5.2 min on 32 vCPUs (AMD EPYC).", "Our DFT code, range-separated hybrid single point (38 atoms, 6 k-points): 3.1 min on 32 vCPUs (AMD EPYC).", "Our DFT code, r²SCAN+SOC single point with band energies (38 atoms, 12 k-points, with a search for the band edges over many further k-points): 2.8 min on 16 vCPUs (Intel Xeon).", "Our DFT code, PBE-based global hybrid+SOC single point with band energies (38 atoms, 6 k-points, bands at 1 k-point): 30 min on 32 vCPUs (AMD EPYC)."]}}